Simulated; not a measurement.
{"formula": "Ba3BiO6", "space_group": "P2_1/c", "property": "magnetic ground state among collinear orders", "method": {"name": "r²SCAN", "program": "dft", "known_error": "On oxides and halides that come out as metals without a U in our tests, it told rightly whether a magnet has a net moment or is an antiferromagnet in 25 of 44, and gave moments to 32 of 38 that have no magnetic order. Its competing phases and elements may have used one too. Put on one zero, their energies agreed within 0.13 meV per atom in nine of ten, but about one magnetic run in fifty ended in another state."}, "notes": ["The moments are spins alone, and a site's is that within a sphere whose radius is about 0.4 of its atom's shortest bond.", "A label such as O1 counts that element's sites, in the structure's order.", "The values with spin–orbit coupling rest on a further run, with no atom moved and the spins started along c. All the others leave it out.", "Without a U, r²SCAN can turn an insulating oxide or halide with moments into a metal.", "r²SCAN can give a metal moments that are too large, or that the real one lacks, and can choose the wrong order."], "caution": "Some of these results are doubtful; see the notes after them.", "structure": {"cell": {"a": 6.299, "b": 6.513, "c": 10.95, "beta": 125.03}, "sites": [["Ba", "2a", 0, 0, 0], ["Ba", "4e", 0.2613, 0.044, 0.7459], ["Bi", "2d", 0.5, 0, 0.5], ["O", "4e", 0.1753, 0.053, 0.2792], ["O", "4e", 0.2745, 0.6803, 0.0434], ["O", "4e", 0.3908, 0.2374, 0.0664]], "relaxed_in": "r²SCAN", "starting_structure": "a calculated one from the Alexandria database"}, "values": {"magnetic_order": "ferromagnetic", "kind_of_order_is_decided_in_this_method": false, "net_moment_μB_per_formula_unit": 1.0, "magnetisation_T": 0.063, "site_moments_μB": {"O1": 0.2, "O2": 0.07, "O3": 0.22}, "spin_polarisation_at_fermi_level_percent": -100, "whole_band_gap_of_the_insulating_spin_eV": 3.03, "with_spin_orbit": {"sizes_of_spin_moments_μB": {"O": {"from": 0.07, "to": 0.21}}, "net_spin_moment_μB_per_formula_unit": 0.99}, "without_it_on_the_same_k_points": {"sizes_of_spin_moments_μB": {"O": {"from": 0.07, "to": 0.22}}, "net_spin_moment_μB_per_formula_unit": 1.0}, "list_of_orders": [{"order": "parallel spins", "energy_meV_per_magnetic_atom": 0}, {"order": "spins opposed in none of the O1–O3 pairs at 3.04 Å, all at 3.51 Å and all of the O1–O1 pairs at 3.78 Å", "energy_meV_per_magnetic_atom": 3.1}, {"order": "spins opposed in none of the O1–O3 pairs at 3.04 Å, none at 3.51 Å and all of the O1–O1 pairs at 3.78 Å", "energy_meV_per_magnetic_atom": 5.7}]}, "ground_state": {"method": "r²SCAN", "program": "dft", "energy_above_hull_meV_per_atom": 70}, "notes_on_the_results": {"notes": ["By their coarse meshes of k-points, the list's energies can be several meV off.", "The polarisation is averaged over about 0.1 eV, and is negative since it favours the minority spin.", "The magnetic order is undecided, since the lowest states are too close to rank with confidence. One of them has opposed spins and no net moment, and the values are for another.", "This is the lowest state found from 54 collinear starts. The list's distances and energies, per magnetic atom, are from rougher runs with fewer k-points, on the structure relaxed from parallel spins. With the two compared states relaxed and with the full k-points, the best other state lies 3.1 meV per magnetic atom higher. The list leaves out further states, from +6.3 up. The atoms that count as magnetic here are 2/3 of the O.", "It is a half-metal, with its gap in the majority spin."]}}